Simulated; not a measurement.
{"formula": "Ga2GeO5", "space_group": "Cmcm", "property": "Seebeck coefficient against doping and temperature", "of": {"carriers": "electrons"}, "method": {"name": "Boltzmann equation at a constant relaxation time, on r²SCAN's bands with spin–orbit coupling", "program": "The DFT code and BoltzTraP2 26.3.1", "known_error": "In our only tests with gaps over 1 eV in r²SCAN, on three oxides and TiCoSb, whose gaps reach 2.2 eV, it fell short of all 14 measured coefficients, typically by a third. Our checks add no k-points between the lines that a note describes, so a value can occasionally be off by several times what they show, above all where many bands cross near an edge, as in a supercell."}, "notes": ["Each mass is that of one parabolic band with as many electrons and the same conductivity or Seebeck coefficient.", "The values without an axis are for grains of all orientations side by side.", "While one sign of carrier conducts, the coefficient depends on how the relaxation time changes with energy, and not on its length. The second set of values has scattering in proportion to the density of states, which in doped crystals missed measurements by more, nearly always falling short, and sometimes had the wrong sign.", "The highest power factor is sought among the dopings of 10¹⁷ to 10²¹ per cm³ that give the coefficient the carriers' own sign, and leave the Fermi level within 0.5 eV of the gap.", "Doping only moves the Fermi level in the static crystal's bands, which is crude at 10²¹ per cm³. Phonon drag and polarons are left out, and whether the crystal can be so doped or so heated isn't calculated.", "The remaining notes are on the crystal's structure and ground state.", "The gap in r²SCAN is typically 20 to 30% too narrow, by our tests."], "structure": {"cell": {"a": 3.65, "b": 9.767, "c": 9.594}, "sites": [["Ga", "8f", 0, 0.133, 0.0678], ["Ge", "4c", 0, 0.8149, 0.25], ["O", "4c", 0, 0.2566, 0.25], ["O", "8f", 0, 0.0549, 0.6157], ["O", "8f", 0, 0.3112, 0.589]], "relaxed_in": "r²SCAN", "starting_structure": "a calculated one from the Alexandria database"}, "values": {"net_doping_per_cm3": [1e+18, 1e+19, 1e+20, 1e+21], "seebeck_coefficient_microvolt_per_K": {"300 K": [-330, -149, -41, null], "600 K": [-420, -229, -79, null], "900 K": [-474, -280, -112, null]}, "seebeck_coefficient_with_scattering_by_density_of_states_microvolt_per_K": {"300 K": [-286, null, -23, null], "600 K": [-373, -184, -48, null], "900 K": [-424, -231, -72, null]}, "seebeck_coefficient_by_axis_microvolt_per_K": {"a": {"300 K": [-330, -150, -41, null], "600 K": [-421, -229, -79, null], "900 K": [-475, -280, -113, null]}, "b": {"300 K": [-330, -149, -40, null], "600 K": [-420, -228, -78, null], "900 K": [-474, -279, -111, null]}, "c": {"300 K": [null, -149, -41, null], "600 K": [-420, -228, -78, null], "900 K": [-474, -279, -112, null]}}, "conductivity_over_relaxation_time_1e18_per_ohm_m_s": {"300 K": [0.098, 0.97, 8.9, null], "600 K": [0.095, 0.94, 8.7, null], "900 K": [0.092, 0.91, 8.6, null]}, "conductivity_over_relaxation_time_by_axis_1e18_per_ohm_m_s": {"a": {"300 K": [0.098, 0.96, 8.9, null], "600 K": [0.095, 0.94, 8.8, null], "900 K": [0.092, 0.91, 8.6, null]}, "b": {"300 K": [0.095, 0.93, 8.5, null], "600 K": [0.091, 0.91, 8.4, null], "900 K": [0.088, 0.88, 8.2, null]}, "c": {"300 K": [0.1, 1.0, 9.2, null], "600 K": [0.099, 0.98, 9.1, null], "900 K": [0.096, 0.95, 8.9, null]}}, "fermi_level_above_the_conduction_band_bottom_eV": {"300 K": [-0.03, 0.05, 0.26, null], "600 K": [-0.12, 0.01, 0.25, null], "900 K": [-0.23, -0.04, 0.24, null]}, "conductivity_mass_in_electron_masses": {"300 K": [0.29, 0.29, 0.32, null], "600 K": [0.3, 0.3, 0.32, null], "900 K": [0.31, 0.31, 0.33, null]}, "seebeck_mass_in_electron_masses": {"300 K": [0.28, 0.28, 0.29, null], "600 K": [0.28, 0.28, 0.29, null], "900 K": [0.29, 0.29, 0.3, null]}, "highest_power_factor_over_relaxation_time_1e10_W_per_m_K2_s": {"300 K": null, "600 K": 6.0, "900 K": 11}, "doping_at_that_power_factor_per_cm3": {"300 K": null, "600 K": 4e+19, "900 K": 7e+19}, "seebeck_coefficient_at_that_power_factor_microvolt_per_K": {"300 K": null, "600 K": -134, "900 K": -135}, "gap_of_these_bands_eV": 3.45}, "ground_state": {"method": "r²SCAN", "program": "dft", "energy_above_hull_meV_per_atom": 56, "magnetic_order": "none"}, "notes_on_the_results": {"notes": ["The bands have a gap of 3.45 eV, against a gap of 3.45 eV without spin–orbit coupling.", "Within 0.3 eV of their bottom, the conduction bands have minima at Γ (one valley).", "The sums count the calculated bands' states within 1.2 eV of the band edges, with BoltzTraP2's limit on the Fermi function's argument (fd._FD_XMAX) set to 60. For the second set, our script finds the mean squared velocity at each energy in bins of 0.005 meV, on up to eight randomly shifted k-meshes.", "BoltzTraP2 interpolated the bands from 553 k-points that symmetry leaves distinct, and misses further points near the edges by about 1 meV. The crystal's lattice planes lie up to 9.6 Å apart, so each k-point near a band edge was put on a line of 12 across the zone, at right angles to those planes. As a check, the sums were repeated with lines of half as many, and with a Fourier series that is smoother from one line to the next, each time with other random shifts. That changes the given tables of Seebeck coefficients and conductivities by 5% or less, with a coefficient's size taken as at least 86 μV/K and at most 500. Any that it changes by over 5%, or doesn't give, is null, as is an axis's coefficient wherever its conductivity is. So is any mass or power factor that rests on one, or itself changes by over 10%, or whose best doping isn't settled.", "A Seebeck coefficient is also null where the Fermi level would lie over 0.5 eV beyond the gap, which wasn't calculated."]}, "run_times": {"this_property": ["r²SCAN+SOC single point with band energies, 3 runs (16 atoms, 81 k-points): from 24 s (bands at 56 k-points) to 36 s (bands at 139 k-points) on 16 vCPUs (Intel Xeon), summing to 84 s.", "r²SCAN+SOC single point with band energies, 2 runs (16 atoms, 81 k-points): 1.7 min (bands at 173 k-points) and 4.0 min (bands at 174 k-points) on 16 vCPUs (Intel Xeon).", "BoltzTraP2, band interpolation and Boltzmann transport, 3 runs (16 atoms, 12 bands): from 14 s (553 irreducible k-points) to 16 s (359 irreducible k-points) on 4 vCPUs (AMD EPYC), summing to 45 s.", "BoltzTraP2, band interpolation and search for valleys (16 atoms, 12 bands, 212 irreducible k-points): 3 s on 4 vCPUs (AMD EPYC).", "Together these used 2.0 vCPU-hours."]}}